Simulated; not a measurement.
{"formula": "Nb3VS6", "space_group": "P6_322", "property": "phonon-limited electrical resistivity", "method": {"name": "An attempt at harmonic phonons and their coupling to each spin's electrons by linear response in PBEsol, without spin–orbit coupling, and then at the Boltzmann equation with the spins held as they came out, whose result our own script scales to the converged plasma energies", "program": "dft"}, "notes": ["Magnons and disorder of the spins are left out. They add to the resistivity and mix the two spins' currents, the more so the nearer the ordering temperature is, which isn't calculated here.", "These numbers are for spins that are held in order, which can itself make directions differ. If the real crystal orders only below 300 K, or not at all, then at 300 K its current isn't polarised, and any disordered moments may scatter more than the phonons do.", "It's in PBEsol since we don't run r²SCAN's linear response on magnets.", "The remaining notes are on the crystal's structure and ground state.", "r²SCAN can give a metal moments that are too large, or that the real one lacks, and can choose the wrong order."], "caution": "Some of these results are doubtful; see the notes after them.", "structure": {"cell": {"a": 5.8, "c": 12.218}, "sites": [["Nb", "2a", 0, 0, 0], ["Nb", "4f", "1/3", "2/3", 0.5024], ["V", "2c", "1/3", "2/3", 0.25], ["S", "12i", 0.0032, 0.3346, 0.372]], "relaxed_in": "r²SCAN", "starting_structure": "a calculated one from the Materials Project"}, "values": {"resistivity_300K_microohm_cm": null}, "ground_state": {"method": "r²SCAN", "program": "dft", "energy_above_hull_meV_per_atom": 0, "magnetic_order": "antiferromagnetic", "kind_of_order_is_decided_in_this_method": false}, "notes_on_the_results": {"notes": ["No value is given. It is a semimetal or a poor metal, with a plasma energy of 0.21 eV and 0.01 states per eV per atom in PBEsol for both spins together, whose few or slow carriers depend too much on the functional and the mesh.", "Its Fermi surface has features that are too fine for the mesh. The run's numbers follow all the same. They may be far off.", "The DFT code relaxed the crystal again in PBEsol, starting from the ground state's magnetic order, where its volume is 4.5% smaller. The moments within its atoms' spheres are 16% below the ground state's. Linear response gave its harmonic phonons and their coupling to each spin's electrons, on a mesh that stands for a supercell 11 Å wide.", "With the spins held as they came out, the Boltzmann equation gives a perfect crystal 37.8 μΩ cm from phonons at 300 K, as the inverse of its mean conductivity. It is 61.6 in the plane of a and b, and 21.4 along c. The mean free path, weighted by the current, comes out at 516 nm, far over the 162 that λ_tr and the carriers' speeds give, so it isn't among the values. A few carriers with next to nowhere to scatter to probably swamp its mean, and may make the resistivity too low.", "Carriers, in PBEsol: those of each spin have a plasma energy of 0.15 eV and 0.005 states per eV per atom, with λ = 0.004 and λ_tr = 0.005. λ_tr counts each collision by how much it turns the current.", "The two spins conduct alike along every direction, so the current isn't polarised.", "By Drude's formula, the resistivity is scaled from the plasma energies on the Fermi surface's mesh to the converged ones. On half as many points along each axis of that mesh, it differs by up to 248%. For a spin that carries much of the current, the density of states on the mesh for the Fermi surface is 25% below the converged one, so λ is probably about as much too low. The phonons' own mesh wasn't refined. At q = (0, 0, 0.5) and q = (0.5, 0, 0.5) in the reciprocal axes of the cell that is given, where a distortion would double the primitive cell, the phonons are merely interpolated, so an instability there could be missed.", "The remaining notes are on the crystal's structure and ground state.", "The magnetic order is undecided, since the lowest states are too close to rank with confidence.", "The ground state's bands, in r²SCAN, touch or overlap only slightly, and that functional can close a real gap."], "on_the_method": {"known_error": "It leaves out magnons and disorder of the spins, and in our tests it gave 0.24 to 0.79 times the measured resistivities of seven magnets that are ordered at 300 K, and Fe's current a polarisation of 21%, against 77% measured in a film (arXiv:2412.20531). Those runs had passed the checks that this one failed."}}, "run_times": {"this_property": ["PBEsol single point (20 atoms, 32 k-points, spin-polarised): 9 s on 4 vCPUs (AMD EPYC).", "PBEsol single point (20 atoms, 324 k-points, spin-polarised): 23 s on 16 vCPUs (Intel Xeon).", "PBEsol relaxation (20 atoms, 147 k-points, spin-polarised, 6 steps): 12 s on 16 vCPUs (AMD EPYC).", "PBEsol DFPT electron–phonon coupling with its ground state and Boltzmann resistivity (20 atoms, 108 k-points, 4-point q-mesh, 2,048-point fine k- and q-mesh, spin-polarised): 61 min on 60 vCPUs (Intel Xeon).", "Together these used 61 vCPU-hours."]}}